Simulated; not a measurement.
{"formula": "YCu4As2", "space_group": "P4_2/mnm", "property": "orbital make-up of the electronic states", "method": {"name": "r²SCAN, with Löwdin's projections of the states", "program": "our DFT code", "known_error": "In our tests on 61 crystals, our DFT code and VASP agreed within 0.05 eV on a centre and 1 point on a share nine times in ten, but another choice of orbitals often changes a share by 10 to 60% of itself, and typically moves a centre by 0.1 eV, or by 0.3 for an early metal's d and 0.7 for a metal's p."}, "notes": ["Our DFT code projects the states on free atoms' orbitals, made orthogonal by Löwdin's method, and our own script averages over energy, so counts and shares are approximate.", "A shell's centre is the mean energy of the middle 80% of its filled states, over all its element's atoms, and its marks are the means around their 10% and 90% points. Its count includes its share of the bonds, so a formally empty shell has one too.", "Energies are from the Fermi level, and states are counted down to −12 eV, or −17 for Y 4d, As 4s and As 4p. A shell may have gaps between its marks, so its centre is a mean and needn't be a level. Weight in a distant band can pull a mark far out, and the centre too.", "Densities of states are of both spins, and are converged to about 5%, except beside narrow peaks and in dips. Those at the Fermi level are averaged over about 0.1 eV, so beside a steep edge they take in its tail.", "The rest of the states lies in shells that aren't named, such as most elements' outer s, or in no orbital, as between the atoms. Most metals' empty p shells aren't projected on, so their neighbours' counts and shares take in part of that weight.", "The d shell of Y is wide enough to take in part of the neighbours' states, so its weight in the filled states and at the Fermi level can be too high."], "structure": {"cell": {"a": 7.39, "c": 3.917}, "sites": [["Y", "2a", 0, 0, 0], ["Cu", "8i", 0.155, 0.5862, 0], ["As", "4f", 0.2875, 0.2875, 0]], "relaxed_in": "r²SCAN", "starting_structure": "a calculated one from the Alexandria database"}, "values": {"filled_shells": {"Y 4d": {"electrons_per_atom": 2.3, "centre_eV": -3.41, "lower_mark_eV": null, "upper_mark_eV": -0.5}, "Cu 3d": {"electrons_per_atom": 9.7, "centre_eV": -3.53, "lower_mark_eV": -4.9, "upper_mark_eV": -2.3}, "As 4s": {"electrons_per_atom": 1.6, "centre_eV": -12.28, "lower_mark_eV": -13.1, "upper_mark_eV": -6.3}, "As 4p": {"electrons_per_atom": 4.1, "centre_eV": -4.47, "lower_mark_eV": -6.9, "upper_mark_eV": -1.3}}, "states_at_the_fermi_level_per_eV_per_atom": 0.27, "mean_states_per_eV_per_atom_in_ranges_from_the_fermi_level": {"−1.5 to 0 eV": 0.3, "−0.3 to 0 eV": 0.24, "0 to 0.3 eV": 0.27, "0 to 1.5 eV": 0.28}, "shares_at_the_fermi_level_percent": {"Y 4d": 36, "Cu 3d": 17, "As 4p": 17, "As 4s": 3, "the rest": 27}, "states_at_the_fermi_level_per_eV_per_atom_of_its_element": {"Y 4d": 0.69, "Cu 3d": 0.08, "As 4s": 0.026, "As 4p": 0.16}}, "ground_state": {"method": "r²SCAN", "program": "our DFT code", "energy_above_hull_meV_per_atom": 49, "magnetic_order": "none"}, "notes_on_the_results": {"notes": ["Part of Y 4d lies far down, among the s bands, which pull its lower mark down to −9.8 eV, so that isn't given as a value.", "Within 1.5 eV of the Fermi level the density of states, per eV and atom and averaged over about 0.1 eV, is highest (0.61) at the lower end of that range. Within 1.5 eV of the Fermi level it is lowest (0.15) at +0.80 eV."]}, "run_times": {"this_property": ["Our DFT code, r²SCAN single point with density of states (14 atoms, 225 k-points, 1,377-point k-mesh for the density of states): 47 s on 16 vCPUs (Intel Xeon)."]}}